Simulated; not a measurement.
{"formula": "Ba5Ga4Te4S7", "space_group": "Imm2", "property": "spin–orbit splittings at the band edges", "method": {"name": "r²SCAN with spin–orbit coupling", "program": "dft", "known_error": "In our tests on 11 semiconductors with no atom heavier than tellurium, r²SCAN's split-off energies were typically 5% under the measured ones (in Carrier and Wei, arXiv:cond-mat/0403409), while its gaps are usually too narrow, and its spin splittings have had only one test against measurement (Sakano et al., arXiv:1205.3005)."}, "notes": ["The bands, and so the gap, were made self-consistent with spin–orbit coupling, with no atom moved.", "The remaining notes are on the crystal's structure and ground state.", "The gap in r²SCAN+rVV10 is typically 20 to 30% too narrow, by our tests."], "structure": {"cell": {"a": 4.27, "b": 39.078, "c": 7.059}, "sites": [["Ba", "2a", 0, 0, 0], ["Ba", "4d", 0, 0.1123, 0.1561], ["Ba", "4d", 0, 0.1909, 0.6499], ["Ga", "4d", 0, 0.3083, 0.6451], ["Ga", "4d", 0, 0.4483, 0.012], ["Te", "4d", 0, 0.0841, 0.6527], ["Te", "4d", 0, 0.2329, 0.1396], ["S", "2b", 0, 0.5, 0.1639], ["S", "4d", 0, 0.3432, 0.8953], ["S", "4d", 0, 0.3448, 0.4012], ["S", "4d", 0, 0.4485, 0.6913]], "relaxed_in": "r²SCAN+rVV10", "starting_structure": "a guess, made by putting other elements into another crystal's structure, and relaxing or resizing it with learned potentials"}, "values": {"r²SCAN_gap_without_the_coupling_eV": 1.47, "r²SCAN_gap_with_the_coupling_eV": 1.41, "valence_top_at": "Γ", "conduction_bottom_at": "Γ", "valence_spin_splitting_meV": 0, "valence_spin_splitting_coefficient_α_eV_Å": 0.06, "conduction_spin_splitting_meV": 0, "conduction_spin_splitting_coefficient_α_eV_Å": 0.21}, "ground_state": {"method": "r²SCAN+rVV10", "program": "dft", "energy_above_hull_meV_per_atom": 0, "magnetic_order": "none"}, "notes_on_the_results": {"notes": ["Without the coupling, neither edge is a threefold level that lies clear of the other bands, so no split-off energy is given.", "Spins at the valence edge: the band's two branches lie within 1 meV of each other. Near Γ they part by 2αk, with a linear coefficient α of 0.06 eV Å along [1 0 0], under 0.05 along [0 1 0], and next to nothing at right angles to both. The spins turn the opposite way to k as k goes round the point, in Dresselhaus's pattern. Their component along any one axis makes up at most 74% of their squared length, with each direction of k weighted by its splitting squared. Rashba's pattern makes up 6% of the spins' squared length, with the same weights.", "Spins at the conduction edge: the band's two branches lie within 1 meV of each other. Near Γ they part by 2αk, with a linear coefficient α of 0.21 eV Å along [1 0 0], 0.08 along [0 1 0], and next to nothing at right angles to both. The spins mix Rashba's pattern with Dresselhaus's. Their component along any one axis makes up at most 87% of their squared length, with each direction of k weighted by its splitting squared. Rashba's pattern makes up 84% of the spins' squared length, with the same weights."]}, "run_times": {"this_property": ["r²SCAN single point (20 atoms, 36 k-points): 34 s on 4 vCPUs (AMD EPYC).", "r²SCAN single point (20 atoms, 96 k-points): 20 s on 16 vCPUs (AMD EPYC).", "r²SCAN single point with band energies (20 atoms, 36 k-points, bands at 38 k-points): 25 s on 16 vCPUs (AMD EPYC).", "r²SCAN single point with band energies (20 atoms, 36 k-points, bands at 9 k-points): 46 s on 4 vCPUs (AMD EPYC).", "r²SCAN+SOC single point with band energies (20 atoms, 36 k-points, with a search for the band edges over many further k-points): 2.0 min on 16 vCPUs (AMD EPYC).", "Together these used 49 vCPU-minutes."]}}